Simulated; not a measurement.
{"formula": "LaPd2In", "space_group": "Pmma", "property": "Bader charges", "method": {"name": "r²SCAN, with Bader's analysis of the density", "program": "our DFT code", "known_error": "In our tests on over 100 crystals, our DFT code's and VASP's mean charges of an element differed by 0.01 e in the median, and by about 0.3 e at most, in perchlorates, where our DFT code's match a calculation with all the electrons."}, "notes": ["Sites are numbered by element in the order of the structure's list, and are given only where an element's atoms differ by 0.05 e or more.", "A Bader charge is not an oxidation state: in a salt it's usually smaller, and in an alloy it also counts how the atoms share the space.", "Our own script averages the atoms' charges, and gives any maximum of the density on a bond between two like atoms of a non-metal or metalloid to those atoms.", "Electrons between the atoms, as in an electride, count as an atom's unless the density has a maximum there."], "structure": {"cell": {"a": 5.611, "b": 4.432, "c": 7.132}, "sites": [["La", "2e", 0.25, 0, 0.262], ["Pd", "2b", 0, 0.5, 0], ["Pd", "2e", 0.25, 0, 0.8427], ["In", "2f", 0.25, 0.5, 0.6337]], "relaxed_in": "r²SCAN", "starting_structure": "a calculated one from the Alexandria database"}, "values": {"mean_charges_e": {"La": 1.53, "Pd": -0.67, "In": -0.18}, "charges_of_unlike_sites_e": {"Pd1": -0.59, "Pd2": -0.76}, "mean_basin_volumes_Å3": {"La": 22.4, "Pd": 19.9, "In": 26.4}}, "ground_state": {"method": "r²SCAN", "program": "our DFT code", "energy_above_hull_meV_per_atom": 15, "magnetic_order": "none"}, "notes_on_the_results": {"notes": ["The remaining notes are on the crystal's structure and ground state.", "The crystal lies 15 meV per atom above another structure of this formula, a measured one (COD 2000487) in space group P6_3/mmc."]}, "run_times": {"this_property": ["Our DFT code, r²SCAN single point with Bader charges (8 atoms, 480 k-points): 38 s on 4 vCPUs (AMD EPYC)."]}}